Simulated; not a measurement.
{"formula": "ZrSiTe4", "space_group": "Cmc2_1", "property": "orbital make-up of the electronic states", "method": {"name": "r²SCAN+rVV10, with Löwdin's projections of the states", "program": "our DFT code", "known_error": "In our tests on 61 crystals, our DFT code and VASP agreed within 0.05 eV on a centre and 1 point on a share nine times in ten, but another choice of orbitals often changes a share by 10 to 60% of itself, and typically moves a centre by 0.1 eV, or by 0.3 for an early metal's d and 0.7 for a metal's p."}, "notes": ["Our DFT code projects the states on free atoms' orbitals, made orthogonal by Löwdin's method, and our own script averages over energy, so counts and shares are approximate.", "A shell's centre is the mean energy of the middle 80% of its filled states, over all its element's atoms, and its marks are the means around their 10% and 90% points. Its count includes its share of the bonds, so a formally empty shell has one too.", "Energies are from the valence-band top, and states are counted down to −17 eV. A shell may have gaps between its marks, so its centre is a mean and needn't be a level. Weight in a distant band can pull a mark far out, and the centre too.", "The shares of the highest filled and the lowest empty state are means over any states that are degenerate with them. Those within 0.3 eV can differ, since a flatter band nearby can outweigh that state.", "The rest of the states lies in shells that aren't named, such as most elements' outer s, or in no orbital, as between the atoms. Most metals' empty p shells aren't projected on, so their neighbours' counts and shares take in part of that weight.", "These states are calculated without spin–orbit coupling, which would split Te 5p.", "The remaining notes are on the crystal's structure and ground state.", "Without spin–orbit coupling, a narrow gap in r²SCAN+rVV10 of a compound of Sb, Te, Hg or Tl can be too wide as well as too narrow."], "values": {"filled_shells": {"Zr 4d": {"electrons_per_atom": 3.0, "centre_eV": -2.46, "lower_mark_eV": null, "upper_mark_eV": -0.9}, "Si 3p": {"electrons_per_atom": 2.5, "centre_eV": null, "lower_mark_eV": null, "upper_mark_eV": -1.2}, "Te 5s": {"electrons_per_atom": 1.8, "centre_eV": -11.28, "lower_mark_eV": -13.0, "upper_mark_eV": -6.8}, "Te 5p": {"electrons_per_atom": 4.2, "centre_eV": -2.9, "lower_mark_eV": -5.6, "upper_mark_eV": -1.1}}, "shares_within_0.3_eV_of_the_valence_band_top_percent": {"Te 5p": 54, "Zr 4d": 28, "Si 3p": 12, "Te 5s": 1, "the rest": 5}, "shares_within_0.3_eV_of_the_conduction_band_bottom_percent": {"Zr 4d": 48, "Te 5p": 35, "Si 3p": 5, "Te 5s": 3, "the rest": 8}, "shares_of_the_highest_filled_state_percent": {"Te 5p": 48, "Zr 4d": 33, "Si 3p": 13, "Te 5s": 2, "the rest": 5}, "shares_of_the_lowest_empty_state_percent": {"Zr 4d": 50, "Te 5p": 34, "Te 5s": 4, "Si 3p": 4, "the rest": 8}}, "structure": {"cell": {"a": 3.977, "b": 16.096, "c": 10.984}, "sites": [["Zr", "4a", 0, 0.1546, 0], ["Si", "4a", 0, 0.2691, 0.1919], ["Te", "4a", 0, 0.1258, 0.7218], ["Te", "4a", 0, 0.2194, 0.4183], ["Te", "4a", 0, 0.3986, 0.6863], ["Te", "4a", 0, 0.4807, 0.4676]], "relaxed_in": "r²SCAN+rVV10", "starting_structure": "a calculated one from the Alexandria database"}, "ground_state": {"method": "r²SCAN+rVV10", "program": "our DFT code", "energy_above_hull_meV_per_atom": 14, "magnetic_order": "none"}, "notes_on_the_results": {"notes": ["Part of Si 3p lies far down, among the s bands, which pull its lower mark down to −11.0 eV, and can pull its centre too, which comes out at −4.02 eV, so neither is given as a value.", "Part of Zr 4d lies far down, among the s bands, which pull its lower mark down to −7.5 eV, so that isn't given as a value."]}, "run_times": {"this_property": ["Our DFT code, r²SCAN+rVV10 single point with density of states (12 atoms, 192 k-points, 980-point k-mesh for the density of states): 69 s on 16 vCPUs (AMD EPYC)."]}}